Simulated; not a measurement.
{"formula": "Ni5Au3", "space_group": "Cmmm", "property": "magnetic moments under pressure", "method": {"name": "r²SCAN, from cells of slightly less and more volume with the shape and atoms relaxed, at 0 K", "program": "dft", "known_error": "In our tests of r²SCAN on three strongly magnetic metals, the net moment's fall with pressure was within 12% of the measured one in two of them, but three times too small in YFe₂, and in 29 crystals whose d ln m/d ln V was 1 or more, another meta-GGA found no magnetic order in half, and typically differed by a factor of two in the rest."}, "notes": ["The values leave out spin–orbit coupling.", "The remaining notes are on the crystal's structure and ground state.", "r²SCAN can give a metal moments that are too large, or that the real one lacks, and can choose the wrong order."], "caution": "Some of these results are doubtful; see the notes after them.", "values": {"log_moment_slope_with_log_volume": 1.86, "hydrostatic_bulk_modulus_GPa": 183}, "structure": {"cell": {"a": 7.302, "b": 7.666, "c": 3.774}, "sites": [["Ni", "2a", 0, 0, 0], ["Ni", "4e", 0.25, 0.25, 0], ["Ni", "4h", 0.246, 0, 0.5], ["Au", "2b", 0.5, 0, 0], ["Au", "4j", 0, 0.2376, 0.5]], "relaxed_in": "r²SCAN", "starting_structure": "a guess, made by putting other elements into a known structure and scaling its cell"}, "ground_state": {"method": "r²SCAN", "program": "dft", "energy_above_hull_meV_per_atom": 145, "magnetic_order": "ferromagnetic"}, "notes_on_the_results": {"notes": ["With 2% less and more volume (steps of 0.02 in ln V), and the shape and atoms relaxed, in the same magnetic order, the pressure changes by +3.85 and −3.47 GPa, which is a bulk modulus of 183 GPa. Each 1% of volume changes a by 0.33%, b by 0.36% and c by 0.31%.", "The integral of the spin density's size, which is 0.50 μB per atom, changes by −3.95% when squeezed and by +3.50% when stretched, so d ln m/d ln V is 1.86. The net moment changes by −0.134 and +0.117 μB per formula unit.", "Its elastic constants didn't settle whether the structure is mechanically stable, and these results are for it with its symmetry kept."]}, "run_times": {"this_property": ["r²SCAN relaxation in a fixed cell, 6 runs (8 atoms, 900 k-points, spin-polarised): from 27 s (3 steps) to 69 s (4 steps) on 16 vCPUs, summing to 4.3 min."]}}